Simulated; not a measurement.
{"formula": "LaFe9Si4", "space_group": "I4/mcm", "property": "dilute substitutional solute", "of": {"solute": "As"}, "method": {"name": "r²SCAN supercell, relaxed in a fixed cell and corrected for its strain", "program": "dft", "known_error": "In pure non-magnetic metals, plain r²SCAN missed 22 measured heats of solution by 0.13 eV on average and up to 0.5, 32 changes of volume by 0.6 Å³ and up to 3.8, with transition metals' the worst, and 18 bindings with a vacancy by 0.07 eV and up to 0.2, and all three heats at saturation were 0.3 to 0.7 eV too high; no compound was checked; no magnet was checked in this functional."}, "notes": ["One atom of As took the place of one of Si or Fe or La in a ferromagnetic supercell of 56 atoms that repeats every 8.2 Å, and the atoms were relaxed in the fixed cell. Each of five unlike sites was calculated.", "An element's sites are numbered in the order in which the structure lists them.", "The remaining notes are on the crystal's structure and ground state.", "r²SCAN puts the magnetic metals Cr, Fe and Co too low in energy beside many of their compounds, so one that has been made can seem unstable, most of all where that element is among its competing phases.", "r²SCAN can give a metal moments that are too large, or that the real one lacks, and can choose the wrong order."], "caution": "Some of these results are doubtful; see the notes after them.", "structure": {"cell": {"a": 8.052, "c": 11.68}, "sites": [["La", "4a", 0, 0, 0.25], ["Fe", "4d", 0, 0.5, 0], ["Fe", "16k", 0.0635, 0.2029, 0], ["Fe", "16l", 0.1148, 0.6148, 0.3219], ["Si", "16l", 0.1786, 0.6786, 0.1201]], "relaxed_in": "r²SCAN", "starting_structure": "a calculated one from the Materials Project"}, "values": {"replaces": "Si", "heat_of_solution_from_its_element_eV": -0.56, "chemical_potential_of_the_replaced_atom_for_that_heat_from_its_element_eV": -0.76, "heat_of_solution_at_saturation_eV": 2.01, "change_of_volume_Å3_per_solute_atom": 4.7}, "ground_state": {"method": "r²SCAN", "program": "dft", "energy_above_hull_meV_per_atom": 33, "magnetic_order": "ferromagnetic"}, "notes_on_the_results": {"notes": ["Its heat of solution on Si is −0.56 eV, counted from black As (space group Cmce, not its usual form), so dissolving it gives off heat. By these energies the host lies above a mixture of other phases, and so can't grow in equilibrium. The conditions that those would set stand in for its growth, and of them the one that favours the solute most is taken, with a chemical potential, counted from the element at 0 K, of −0.76 eV for Si, in equilibrium with solid Fe₃Si from our own calculations and solid Fe₁₃Si₂ (structure by analogy). The heat would be 0.10 eV on Fe2, 0.66 eV on Fe3, 0.81 eV on Fe1 and 2.31 eV on La, in the growth that favours each. So those differences needn't be site preferences. The As prefers the site of Si to that of Fe2 by 0.79 eV where the host is grown poorest in Si, and the site of Si to that of Fe2 by 0.30 eV where it is poorest in Fe or La. At saturation the heat on Si is 2.01 eV, with chemical potentials, counted from the elements at 0 K, of −2.68 eV for As and −0.87 eV for Si, in equilibrium with solid Fe₃Si from our own calculations, solid LaFe₃Si₂ from Alexandria and solid LaAs from the Materials Project. That heat depends on how stable solid Fe₃Si and solid LaFe₃Si₂ really are, for which only a predicted structure was used. The higher the heat at saturation, the less dissolves. The host lies 33 meV per atom above its competing phases of other formulas, and is taken as level with them for the chemical potentials, which is a convention: setting them by the host and some of those phases could move a heat by many times that much.", "With the As on Si, relaxing moves the nearest atoms: 9 Fe by 0.03 Å outwards on average; 1 Si by 0.07 Å outwards. The As ends 0.10 Å off the site, and as nearest neighbours has 9 Fe at 2.45 to 2.66 Å and 1 Si at 2.97 Å. By the cell's stress and the host's bulk modulus, each atom of As would swell the crystal by 4.7 Å³, or 35% of a mean atom's volume. The As has next to no moment. It changes the crystal's net moment by +0.63 μB.", "On Fe2 the As would change the volume by +5.6 Å³, and has 6 Fe at 2.40 to 2.71 Å and 4 Si at 2.73 to 2.79 Å. On Fe3 it would change the volume by +7.3 Å³, and has 6 Fe at 2.48 to 2.66 Å and 4 Si at 2.56 to 2.69 Å. On Fe1 it would change the volume by +2.5 Å³, and has 8 Fe at 2.44 Å and 4 Si at 2.59 Å. On La it would change the volume by −0.4 Å³, ends 1.13 Å off the site, and has 4 Fe at 2.50 Å.", "No site between the atoms was calculated. Each cell was relaxed again after the As had been pushed 0.3 Å off its place, so that no symmetry could hold it. That lowered the cell's energy by 1.23 eV for the lone As on La, and the results above are for that form. A lower form may still have been missed. Zero-point motion and the entropy of vibrations are left out."]}, "run_times": {"this_property": ["Choice of a supercell: 1 s on 16 vCPUs (AMD EPYC).", "r²SCAN single point, 9 runs (spin-polarised): from 63 s (28 atoms, 384 k-points) to 14 min (56 atoms, 192 k-points) on 16 vCPUs, summing to 59 min.", "r²SCAN relaxation in a fixed cell, 16 runs (56 atoms, 32 k-points, spin-polarised): from 95 s (5 steps) to 12 min (10 steps) on 16 vCPUs, summing to 67 min.", "Together these used 33 vCPU-hours.", "Its runs, timed or not, include those on the perfect crystal, but not any shared ones behind its elements' energies and its competing phases."]}}